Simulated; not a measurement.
{"formula": "Li2BaV2O7", "space_group": "R32", "property": "electric field gradients and quadrupole couplings", "method": {"name": "r²SCAN", "program": "dft", "known_error": "In our tests on 74 crystals, 83 quadrupole couplings of various elements lay typically 10% from the measured ones, and within 25% four times in five, though small ones can be far off."}, "notes": ["The gradients are for atoms at rest. Vzz is the tensor's principal value of largest size. A coupling is the size of eQVzz/h, for the isotope's tabulated quadrupole moment Q (Stone, IAEA, INDC(NDS)-0833, 2021). A site's number counts its element's sites in the structure's order.", "The remaining notes are on the crystal's structure and ground state.", "In a chromate or an alkali metal's vanadate, the gap in r²SCAN can be too wide, as four were by 15 to 23% in our tests."], "structure": {"cell": {"a": 5.535, "c": 23.909}, "sites": [["Li", "6c", 0, 0, 0.2526], ["Ba", "3a", 0, 0, 0], ["V", "6c", 0, 0, 0.4256], ["O", "3b", 0, 0, 0.5], ["O", "18f", 0.0276, 0.4046, 0.0682]], "relaxed_in": "r²SCAN", "starting_structure": "a calculated one from the Alexandria database"}, "values": {"sites": {"Li": {"Vzz_1e21_V_per_m2": 0.35, "asymmetry": 0.0, "isotope": "7Li", "quadrupole_coupling_size_MHz": 0.34, "highest_NQR_line_MHz": 0.17}, "Ba": {"Vzz_1e21_V_per_m2": -5.01, "asymmetry": 0.0, "isotope": "137Ba", "quadrupole_coupling_size_MHz": 28.6, "highest_NQR_line_MHz": 14.3}, "V": {"Vzz_1e21_V_per_m2": 1.48, "asymmetry": 0.0, "Vzz_axis": "along c (towards a neighbouring O)", "isotope": "51V", "quadrupole_coupling_size_MHz": 1.86, "highest_NQR_line_MHz": 0.399}, "O1": {"Vzz_1e21_V_per_m2": 4.62, "asymmetry": 0.0, "isotope": "17O", "quadrupole_coupling_size_MHz": 2.86, "highest_NQR_line_MHz": 0.859}, "O2": {"Vzz_1e21_V_per_m2": -1.88, "asymmetry": 0.67, "isotope": "17O", "quadrupole_coupling_size_MHz": 1.16, "highest_NQR_line_MHz": 0.326}}}, "ground_state": {"method": "r²SCAN", "program": "dft", "energy_above_hull_meV_per_atom": 54, "magnetic_order": "none"}, "notes_on_the_results": {"notes": ["By Löwdin's projections, V's d orbitals hold 3.28 electrons, and dxy + dx²−y² − (dxz + dyz)/2 − dz² is +0.11, with z along the axis of Vzz. These counts move charge from anions to cations, so they compare only between sites with like neighbours, and to about 0.03 electron. A positive imbalance makes Vzz more positive, but uneven p orbitals, which aren't counted, often outweigh it."]}, "run_times": {"this_property": ["r²SCAN single point with electric field gradients (12 atoms, 196 k-points): 23 s on 4 vCPUs (Intel Xeon).", "r²SCAN single point (12 atoms, 196 k-points): 23 s on 4 vCPUs (Intel Xeon).", "Together these used 3.1 vCPU-minutes."]}}